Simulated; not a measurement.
{"formula": "BiCuOS", "space_group": "P4/nmm", "property": "lattice thermal conductivity", "of": {"temperature_K": 600}, "method": {"name": "the phonons' Boltzmann equation with three-phonon, four-phonon and isotope scattering, and wave-like tunnelling between branches, on forces from r²SCAN", "program": "The DFT code, phono3py 4.13 and FourPhonon 1.3, with our own scripts for the force constants", "known_error": "In our tests near 300 K, some in PBEsol, crystals that were too anharmonic for this method or had imaginary modes came out at 0.3 to 4 times the measured value."}, "notes": ["The crystal is taken as perfectly ordered, and any mixing of its elements on one kind of site, as in a solid solution, would usually lower the conductivity, and greatly if their masses differ widely.", "Wavevectors q are in the reciprocal axes of the conventional cell.", "The vibrations are calculated without spin–orbit coupling, which can shift them with such heavy atoms.", "The remaining notes are on the crystal's structure and ground state.", "The ground state's two gaps alone don't show whether spin–orbit coupling has inverted the bands.", "r²SCAN puts Cu's and Ag's filled d levels too high, so such a compound's gap is typically 0.6 to 1.1 eV too narrow, and can close.", "With spin–orbit coupling a gap in r²SCAN is usually too narrow, unless the bands are inverted, so it needn't be nearer the real one than the gap without."], "caution": "Some of these results are doubtful; see the notes after them.", "structure": {"origin_choice": 2, "cell": {"a": 3.858, "c": 8.624}, "sites": [["Bi", "2c", 0.25, 0.25, 0.3525], ["Cu", "2a", 0.75, 0.25, 0], ["O", "2b", 0.75, 0.25, 0.5], ["S", "2c", 0.25, 0.25, 0.8353]], "relaxed_in": "r²SCAN", "starting_structure": "a calculated one, made by putting other elements into a structure from the Materials Project or the Crystallography Open Database and relaxing it with the learned potential PET-OMat"}, "values": {"conductivity_W_per_m_K": null}, "ground_state": {"method": "r²SCAN", "program": "dft", "energy_above_hull_meV_per_atom": 0, "magnetic_order": "none"}, "notes_on_the_results": {"notes": ["The conductivity isn't settled, since at 600 K the calculated widths of its phonons are on average 32.9% of their frequencies, counting none as over 100%, and we trust this perturbation theory only up to 8%. Without four-phonon scattering, whose calculated rates are unsure once they are so high, the mean width would be 18.1%. The fitted force constants give no imaginary phonon.", "The solution itself came to 0.93 W/(m K), as a mean over directions. That and the figures below may be far off, and count as no values. In our tests, crystals that were too anharmonic mostly came out at 0.4 to 0.9 times their measured conductivities, but CuI at 4 times. The force constants were fitted to the forces in 90 randomly displaced supercells, with Born charges found by perturbation theory with r²SCAN.", "By direction, the solution came to 1.14 W/(m K) in the plane of a and b, and 0.51 along c.", "The heat capacity is 2.52 MJ/(m³ K). In displacements as large as classical thermal motion's, the cubic forces are 30% of the harmonic ones. The strongest bonds set that figure, which says little of a loosely held atom. Over all the modes, most of which carry little heat, the phonons' widths are on average 32.9% of their frequencies, and would be 18.1% without four-phonon scattering. Four-phonon collisions make 27% of the scattering of those that carry the heat.", "Half of the heat is carried by phonons below 55 cm⁻¹, and nine tenths below 387, in a spectrum that reaches 515. Half is carried by free paths of over 1.3 nm, in modes that hold 4.6% of the heat capacity. Half is carried by phonons that are faster than 2.3 km/s, and half by those that live longer than 1.00 ps. These medians follow whichever modes still carry the heat, so more scattering can raise them. Those figures are of the mean over directions. In the worst one, half of the heat is carried by modes that hold 0.06% of the heat capacity, and the carriers' velocities have a median component that way of 1.6 km/s, and their lifetimes a median of 8.9 ps. In the best, those are 3.3%, 1.9 km/s and 0.55 ps.", "By frequency, in steps of 50 cm⁻¹ from zero, the shares of the heat are 47, 11, 5, 2, 2, 5, 12, 7 and 6%, with 3% above 450. By branch, counted from the lowest at each wavevector, the first 6 carry 18, 14, 19, 2, 1 and 1%, and the other 18 together 44%.", "These are the 8 modes with the largest shares of the heat on this mesh of 1,183 wavevectors, each with its number of equivalent wavevectors, its frequency, speed and lifetime, and their joint share: branch 3 at q = (1/13, 0, 0), ×4, 29 cm⁻¹, 4.3 km/s, 7.9 ps, 5.4%; branch 3 at q = (0, 0, 1/7), ×2, 21 cm⁻¹, 3.6 km/s, 27 ps, 4.9%; branch 3 at q = (1/13, 0, 1/7), ×8, 34 cm⁻¹, 3.5 km/s, 5.0 ps, 3.5%; branch 1 at q = (1/13, 0, 1/7), ×8, 17 cm⁻¹, 1.9 km/s, 11 ps, 2.1%; branch 1 at q = (1/13, 0, 0), ×4, 13 cm⁻¹, 1.9 km/s, 15 ps, 2.0%; branch 3 at q = (1/13, 1/13, 1/7), ×8, 43 cm⁻¹, 3.3 km/s, 2.6 ps, 1.5%; branch 3 at q = (1/13, 1/13, 0), ×4, 41 cm⁻¹, 4.0 km/s, 2.8 ps, 1.3%; branch 2 at q = (1/13, 0, 0), ×4, 15 cm⁻¹, 2.1 km/s, 6.8 ps, 1.1%. The modes nearest Γ also stand for the longer waves that the mesh misses, so their shares, and those of the lowest frequencies, depend on the mesh. The four-phonon rates are sampled at random, so the lifetime and share of a mode that is scattered mostly that way can be far off.", "It would be 34% higher without four-phonon scattering, the same with one isotope of each element, and 1% lower by relaxation times, which treat every collision as resisting the flow. Tunnelling between modes gives 36% of it, or 0.33 W/(m K), which is left out of the shares of the heat above. Our own correction for the longest sound waves, which phono3py's mesh samples poorly, gives 6% of the conductivity. In grains of 100 nm, whose walls scatter every phonon, it is 0.88 W/(m K), or 95% as much. That includes 0.33 W/(m K) of tunnelling, which was calculated again with the walls' scattering added to the modes' widths. Of the heat in those grains, tunnelling aside, half is carried below 65 cm⁻¹ and nine tenths below 397, and the lowest three branches carry 47%. With tunnelling, the conductivity within such a grain is 1.10 W/(m K) along a, 1.10 along b and 0.44 along c. Tunnelling isn't calculated again for the mean values without four-phonon scattering and with one isotope of each element, but is held at 0.33 W/(m K).", "By the fitted force constants, the lowest optical mode at Γ is 42 cm⁻¹, moving the atoms mostly perpendicular to c, with 50% of its kinetic energy on Cu, 31% on Bi and 19% on S; and the lowest mode of the waves that double the cell, at Z, is 21 cm⁻¹, moving the atoms mostly perpendicular to c, with 96% of its kinetic energy on Bi. Under 40 cm⁻¹ the fit can be off by tens of cm⁻¹, and can hide a weak instability. A mode can be low because its atoms are heavy, so these shares needn't show which atom is held most loosely.", "At 600 K its phonons are strongly damped. Heat then also shifts their frequencies, which is left out, and can change the value by a third or more.", "A separate calculation of its harmonic spectrum, by frozen waves, found no imaginary mode at its own wavevectors."]}, "run_times": {"this_property": ["Drawing of randomly displaced supercells: 1 s on 4 vCPUs (Intel Xeon).", "r²SCAN single point, 80 runs: from 16 s (24 atoms, 12 k-points) to 42 s (40 atoms, 10 k-points) on 4 vCPUs (AMD EPYC), summing to 40 min.", "r²SCAN single point, 14 runs: from 10 s (40 atoms, 12 k-points) to 31 s (40 atoms, 3×3×3 k-mesh) on 16 vCPUs (AMD EPYC), summing to 3.6 min.", "r²SCAN DFPT permittivity and Born charges with their ground state (8 atoms, 192 k-points, further k-points of its own for the field's response): 27 s on 16 vCPUs (AMD EPYC).", "phono3py and FourPhonon, phonon Boltzmann transport with three-phonon scattering and randomly sampled four-phonon processes, after a fit of force constants to given forces (8 atoms, 1,183 three-phonon q-points): 3.2 min on 16 vCPUs (Intel Xeon).", "Together these used 4.6 vCPU-hours."]}}